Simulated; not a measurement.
{"formula": "Hf6Al2N", "space_group": "Fm-3m", "property": "electron–phonon coupling and superconductivity", "method": {"name": "Harmonic phonons and their coupling to the electrons by linear response in PBEsol, with spin–orbit coupling, and then the isotropic Eliashberg equations, with an assumed μ* of 0.13, the conventional value (arXiv:cond-mat/9604124), which we take at the phonons' root mean square energy", "program": "dft", "known_error": "In our tests on 11 heavy superconductors it gave 0.4 to 3.4 times the measured transition temperatures, and typically 0.8 times."}, "notes": ["The mesh of phonons stands for a supercell 12 Å wide. The electrons' smearing of 0.4 eV, with which the phonons were calculated, can hide a weak charge-density wave. For the sums over the Fermi surface, the phonons and their coupling were interpolated onto a much denser mesh.", "Our own script gets the gap at 0 K, which is Δ and not 2Δ, from the isotropic transition by Mitrović's fit, the coherence length from that gap, and the penetration depth from λ and the plasma energy, as means over directions for a crystal without defects.", "It's in PBEsol since we don't run r²SCAN's linear response with spin–orbit coupling."], "caution": "Some of these results are doubtful; see the notes after them.", "values": {"electron_phonon_coupling_lambda": 0.7, "lambda_by_the_element_that_moves": {"Hf": 0.62, "Al": 0.05, "N": 0.03}, "three_lowest_branches_share_of_lambda_percent": 18, "most_strongly_coupled_share_of_the_zone_that_gives_half_of_lambda_percent": 45, "superconducting_temperature_K": 3.8, "superconducting_temperature_at_other_mu_star_K": {"0.10": 5.0, "0.16": 2.7}, "superconducting_temperature_anisotropic_K": 3.8, "superconducting_temperature_by_mcmillans_formula_K": 4.1, "superconducting_temperature_by_allen_and_dynes_formula_K": 4.3, "superconducting_gap_meV": 0.59, "gap_spread_percent": 17, "london_penetration_depth_nm": 120, "coherence_length_nm": 41, "sommerfeld_coefficient_with_phonon_enhancement_mJ_per_K2_per_mol_of_formula_units": 30, "states_of_both_spins_at_fermi_level_per_eV_per_atom": 0.83, "plasma_energy_eV": 2.1, "root_mean_square_fermi_speed_1e6_m_per_s": 0.2, "coupling_weighted_logarithmic_mean_phonon_energy_meV": 13, "coupling_weighted_root_mean_square_phonon_energy_meV": 19, "lambda_times_mean_square_phonon_energy_meV2": 260, "phonon_energy_below_which_half_of_lambda_lies_meV": 12, "highest_phonon_energy_meV": 65}, "structure": {"cell": {"a": 8.74}, "sites": [["Hf", "24e", 0.2551, 0, 0], ["Al", "8c", 0.25, 0.25, 0.25], ["N", "4a", 0, 0, 0]], "relaxed_in": "r²SCAN", "starting_structure": "a calculated one from the Alexandria database"}, "ground_state": {"method": "r²SCAN", "program": "dft", "energy_above_hull_meV_per_atom": 108, "magnetic_order": "none"}, "notes_on_the_results": {"notes": ["The values aren't for the structure given, but for the one to which it relaxes again in PBEsol without spin–orbit coupling, where its volume is 2.0% smaller.", "The anisotropic transition temperature is from equations that let the gap vary over the Fermi surface, and follow the density of states away from the Fermi level. At a quarter of that temperature, the middle 90% of the states at the Fermi level have gaps of 0.52 to 0.62 meV, a spread of 17% of their mean.", "With an eighth of the points on the mesh for the Fermi surface, λ comes out within 1%, and the transition within 0.1 K. The density of states on the mesh for the Fermi surface is 3% below the converged one, so λ is probably about as much too low. The figure that is given for the states at the Fermi level is the converged one, and not the mesh's. The phonons' own mesh wasn't refined."]}, "run_times": {"this_property": ["PBEsol single point, 2 runs (9 atoms): 5 s (4×4×4 k-mesh) and 12 s (8×8×8 k-mesh) on 4 vCPUs (Intel Xeon).", "PBEsol relaxation (9 atoms, 6×6×6 k-mesh, 5 steps): 7 s on 4 vCPUs (AMD EPYC).", "PBEsol+SOC DFPT electron–phonon coupling with its ground state, Boltzmann resistivity and Eliashberg equations (9 atoms, 6×6×6 k-mesh, 2×2×2 q-mesh, 14×14×14 fine k- and q-mesh): 17 min on 60 vCPUs (AMD EPYC).", "Together these used 17 vCPU-hours."]}}